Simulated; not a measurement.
{"formula": "FeTa2O6", "space_group": "Pbcn", "property": "electric field gradients and quadrupole couplings", "method": {"name": "r²SCAN+U (U = 2.5 eV on Fe)", "program": "dft", "known_error": "In our tests on 74 crystals, none a known magnet or with a U, 83 quadrupole couplings lay typically 10% from the measured ones, but small ones can be far off, and in four salts with nearly degenerate d orbitals Fe's Mössbauer splittings were mostly 1.6 to 3 times too large."}, "notes": ["The gradients are for atoms at rest. Vzz is the tensor's principal value of largest size. A coupling is the size of eQVzz/h, for the isotope's tabulated quadrupole moment Q (Stone, IAEA, INDC(NDS)-0833, 2021). A site's number counts its element's sites in the structure's order.", "Spin–orbit coupling is left out, which can move the gradients at and beside Ta. In our tests it moved some heavy elements' by next to nothing, and Bi's in Bi₂Se₃ by over half.", "The gradients are those of the magnetic state, whose order, uneven filling of the orbitals or slight distortion can give a site a gradient or an asymmetry that the structure's symmetry forbids. Where it makes a site's atoms differ, the largest is given. An NQR line leaves out the hyperfine field of that order, which would split it.", "The remaining notes are on the crystal's structure and ground state.", "In our tests on oxides, the gap in r²SCAN with a U missed measured ones by 0.5 eV on average, and was about as often too wide as too narrow.", "r²SCAN+U can choose the wrong magnetic order, or give one to a crystal that really has none."], "caution": "Some of these results are doubtful; see the notes after them.", "values": {"sites": {"Fe": {"Vzz_1e21_V_per_m2": 17.3, "asymmetry": 0.28}, "Ta": {"Vzz_1e21_V_per_m2": 16.2, "asymmetry": 0.41, "isotope": "181Ta", "quadrupole_coupling_size_MHz": 1245, "highest_NQR_line_MHz": 262}, "O1": {"Vzz_1e21_V_per_m2": 1.59, "asymmetry": 0.94, "Vzz_axis": "at 85° to its shortest bond (to Ta)", "isotope": "17O", "quadrupole_coupling_size_MHz": 0.984, "highest_NQR_line_MHz": 0.263}, "O2": {"Vzz_1e21_V_per_m2": -2.79, "asymmetry": 0.72, "Vzz_axis": "at 73° to its shortest bond (to Ta)", "isotope": "17O", "quadrupole_coupling_size_MHz": 1.72, "highest_NQR_line_MHz": 0.478}, "O3": {"Vzz_1e21_V_per_m2": -3.63, "asymmetry": 0.5, "Vzz_axis": "at 87° to its shortest bond (to Ta)", "isotope": "17O", "quadrupole_coupling_size_MHz": 2.25, "highest_NQR_line_MHz": 0.645}}}, "structure": {"cell": {"a": 14.347, "b": 5.785, "c": 5.039}, "sites": [["Fe", "4c", 0, 0.162, 0.25], ["Ta", "8d", 0.1613, 0.3235, 0.7639], ["O", "8d", 0.081, 0.1199, 0.9168], ["O", "8d", 0.099, 0.3985, 0.4364], ["O", "8d", 0.245, 0.3748, 0.0897]], "relaxed_in": "r²SCAN+U (U = 2.5 eV on Fe)", "starting_structure": "a guess, made by putting other elements into a known structure and scaling its cell"}, "ground_state": {"method": "r²SCAN+U", "program": "dft", "energy_above_hull_meV_per_atom": 7, "magnetic_order": "ferromagnetic", "kind_of_order_is_decided_in_this_method": false}, "notes_on_the_results": {"notes": ["By Löwdin's projections, O1's p orbital along the axis of Vzz holds 1.67 electrons, and the two across it 1.66 each on average; O2's p orbital along the axis of Vzz holds 1.70 electrons, and the two across it 1.65 each on average; O3's p orbital along the axis of Vzz holds 1.73 electrons, and the two across it 1.65 each on average. These counts move charge from anions to cations, so they compare only between sites with like neighbours, and to about 0.03 electron. In our tests an imbalance of under 0.2 electron followed the gradient poorly.", "Where the asymmetry is near 1, Vzz's sign and axis say little.", "The remaining notes are on the crystal's structure and ground state.", "The crystal lies 7 meV per atom above another structure of this formula, a measured one (COD 9012189) in space group P4_2/mnm.", "The magnetic order is undecided, since the lowest states are too close to rank with confidence.", "The gap depends on the order: in r²SCAN+U and on the same k-points, another state, with opposed spins and no net moment, has a gap that is 0.13 eV wider.", "The electrons with a U may settle in several states, and this is the lowest that a search found in this cell."]}, "run_times": {"this_property": ["r²SCAN+U single point with electric field gradients (36 atoms, 96 k-points, spin-polarised): 82 s on 16 vCPUs (Intel Xeon).", "r²SCAN+U single point (36 atoms, 96 k-points, spin-polarised): 2.4 min on 16 vCPUs (Intel Xeon).", "Together these used 59 vCPU-minutes."]}}